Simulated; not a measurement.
{"formula": "Sc2Rh4InGa", "space_group": "P4/mmm", "property": "plasma frequency and Fermi velocity", "method": {"name": "r²SCAN", "program": "The DFT code and BoltzTraP2 26.3.1", "known_error": "In our tests on 28 metals, its plasma frequencies missed the measured ones by 13% in the median and were mostly too high, most of all in the magnets Fe and FeSn, at 1.7 and 2.6 times the measured."}, "notes": ["BoltzTraP2 interpolated the bands from 2520 irreducible k-points. The sums over the Fermi surface are at 300 K, without spin–orbit coupling. The plasma frequency is Drude's, unscreened. All electrons are taken to have one mean free path λ, which isn't calculated. Correlations that make electrons heavier are left out."], "structure": {"cell": {"a": 4.441, "c": 6.308}, "sites": [["Sc", "1a", 0, 0, 0], ["Sc", "1d", 0.5, 0.5, 0.5], ["Rh", "4i", 0, 0.5, 0.2405], ["In", "1b", 0, 0, 0.5], ["Ga", "1c", 0.5, 0.5, 0]], "relaxed_in": "r²SCAN", "starting_structure": "a calculated one from the Open Quantum Materials Database"}, "values": {"plasma_frequency_eV": 2.94, "rms_fermi_velocity_1e5_m_per_s": 5.96, "resistivity_times_mean_free_path_1e-16_ohm_m2": 36.3, "lowest_plasma_frequency_eV": 2.87, "highest_plasma_frequency_eV": 3.07, "resistivity_times_mean_free_path_along_best_axis_1e-16_ohm_m2": 32.7, "resistivity_times_mean_free_path_along_worst_axis_1e-16_ohm_m2": 38.3}, "ground_state": {"method": "r²SCAN", "program": "dft", "energy_above_hull_meV_per_atom": 10, "magnetic_order": "none"}, "notes_on_the_results": {"notes": ["The plasma frequency is 2.87 eV in the ab plane and 3.07 along c, with a root mean square of 2.94. On their own k-mesh, these sums have 0.14 states per eV and atom at the Fermi level.", "The resistivity times λ is 38.3 × 10⁻¹⁶ Ω m² in the ab plane and 32.7 along c, with a harmonic mean of 36.3."]}, "run_times": {"this_property": ["r²SCAN single point with band energies, 2 runs (8 atoms, 392 k-points): 16 s (bands at 72 k-points) and 18 s (bands at 168 k-points) on 4 vCPUs (AMD EPYC).", "r²SCAN single point with band energies, 8 runs (8 atoms, 392 k-points): from 8 s (bands at 320 k-points) to 19 s (bands at 1,260 k-points) on 16 vCPUs (AMD EPYC), summing to 1.7 min.", "BoltzTraP2, band interpolation and Boltzmann transport, 5 runs (8 atoms, 8 bands): from 4 s (72 irreducible k-points) to 53 s (2,520 irreducible k-points) on 4 vCPUs (AMD EPYC), summing to 79 s.", "Together these used 34 vCPU-minutes."]}}